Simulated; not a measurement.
{"material": "Yb₃Si₅ on AlN(0001)", "family": "contacts to nitride semiconductors", "design": {"semiconductor": "AlN", "face": "(0001)", "contact": "Yb3Si5"}, "name": "Yb₃Si₅ on AlN(0001)", "semiconductor": "AlN", "semiconductor_face": "(0001)", "contact": "Yb3Si5", "contact_structure": "AlB₂ type with ordered vacancies", "contact_space_group": "P-62m", "spin": "none, so any magnetic order is left out", "terminating_element": null, "segregated_element": null, "method": "Periodic cells of alternating semiconductor and contact, each with two interfaces and its own orientation of the contact, which takes the strain. The learned potential PET-MAD chose each cell's endings and arrangement. Our DFT code then relaxed all but the semiconductor's middle in r²SCAN (PAW, 480 eV). A barrier joins r²SCAN's Fermi level to the bulk's HSE06 band edges through the electrostatic potential in that middle, with spin–orbit coupling in the valence edge. It is the named face's, and the interface energy is the mean of that face's and the opposite one's. The interface energy is against the bulk semiconductor and the strained contact, whose strain energy is r²SCAN's, at the chemical potentials given, which are in the middle of any range that is left free, and against the pure element for any added atoms. What any stress in that crystal adds to their difference is taken out. The comparison with measurements doesn't test that strain energy. The interface energy with no reservoir has each cell at the potentials that favour it least, of those that the two crystals allow. A relaxation has settled once its forces are under 0.12 eV/Å and the next step promises under 0.03 eV, or once they are under 0.35 eV/Å and two steps have gained under 0.03 eV.", "check_against_measurements": {"summary": "This method failed its comparison with measurements on such contacts. Against published electron barriers of 13 contacts on GaN and AlN, it was 1.16 eV off (root mean square), though studies of n-type and p-type layers differ by more than that among themselves. Within one study, the difference between two contacts was 1.00 eV off, which is worse than the 0.42 eV of predicting none. AlGaN₂, BN, most compounds and interface energies are unchecked. That comparison came before the search was made to favour stoichiometric faces, and a rerun of most of its cases was still worse than predicting none. The calculated gaps of GaN and AlN are 3.15 and 5.61 eV, against a measured 3.43 (Liu et al., MRS Proceedings) and 6.02 (Physical Review B 82, 075208, 2010). So these values are this method's, and aren't known to be a real contact's.", "properties": {}}, "notes": ["on this polar face the barrier is rough, as the potential's slope in the semiconductor's middle is followed in a straight line to the face", "every interface is clean and at 0 K; the search lets the outer 3 to 4 Å of each crystal mix, which for a reactive metal can take up most or all of the contact, as that may be only 11 Å thick", "the search is short and can miss the lowest arrangement, and the barriers have no image lowering or band bending", "the k-mesh is shifted to leave out the zone's centre, so states at a band's very edge aren't sampled; a negative barrier means that the Fermi level lies in the band, and its size is rough", "VASP supplied the band edges' small steps from the k-mesh to the true extrema, and the spin–orbit shift", "the search could add or remove outer atoms, so the element that meets the contact needn't be the one that usually ends this face"], "caution": "Some of these results are doubtful; see the notes after them.", "electron_barrier_eV": 2.22, "hole_barrier_eV": 3.38, "hse06_band_gap_eV": 5.61, "interface_energy_J_per_m2": 1.19, "interface_energy_with_no_reservoir_J_per_m2": 2.86, "values_are": "means over the cells", "cells_without_a_result": 0, "barrier_standard_error_eV": 0.31, "barrier_standard_error_is": "from these cells' scatter", "chemical_potentials_against_the_elements_eV": {"Al": -1.63, "N": -1.63, "Yb": -0.79, "Si": -0.47}, "cells": [{"contact_face": "(10-10)", "contact_strains_percent": [6.9, -0.2], "area_angstrom2": 58.5, "formula": "Al56N62Si25Yb17", "electron_barrier_eV": 2.53, "hole_barrier_eV": 3.08, "interface_energy_J_per_m2": 1.37, "rough_electron_barrier_at_the_opposite_face_eV": 1.69, "k_mesh": [4, 4, 1], "largest_force_eV_per_angstrom": 0.105, "relaxation_settled": true, "thickest_mixed_layer_angstrom": 0.0, "contact_atoms": 42, "contact_atoms_over_3.6_angstrom_from_the_semiconductors": 28, "structure_from_the_learned_potential": {"lattice_angstrom": [[-1.553, -8.069, 0.0], [6.212, -5.38, 0.0], [1.341, -0.4, 37.104]], "species": ["Yb", "Yb", "Si", "Si", "Si", "Si", "Yb", "Yb", "Yb", "Si", "N", "N", "N", "N", "N", "N", "N", "Al", "Al", "Al", "Al", "Al", "Al", "Al", "N", "N", "N", "N", "N", "N", "N", "Al", "Al", "Al", "Al", "Al", "Al", "Al", "N", "N", "N", "N", "N", "N", "N", "Al", "Al", "Al", "Al", "Al", "Al", "Al", "N", "N", "N", "N", "N", "N", "N", "Al", "Al", "Al", "Al", "Al", "Al", "Al", "N", "N", "N", "N", "N", "N", "N", "Al", "Al", "Al", "Al", "Al", "Al", "Al", "N", "N", "N", "N", "N", "N", "N", "Al", "Al", "Al", "Al", "Al", "Al", "Al", "N", "N", "N", "N", "N", "N", "N", "Al", "Al", "Al", "Al", "Al", "Al", "Al", "N", "N", "N", "N", "N", "N", "N", "Al", "Al", "Al", "Al", "Al", "Al", "Al", "N", "N", "N", "N", "N", "N", "Si", "Si", "Si", "Si", "Yb", "Yb", "Yb", "Si", "Si", "Yb", "Si", "Si", "Yb", "Yb", "Si", "Si", "Si", "Si", "Yb", "Yb", "Si", "Si", "Si", "Si", "Yb", "Yb", "Si", "Si", "Yb", "Yb", "Si", "Si"], "cartesian_positions_angstrom": [[4.518, -6.626, -14.861], [1.591, -4.075, -14.586], [1.558, -7.146, -14.524], [3.128, -11.598, -14.517], [-0.066, -8.958, -14.498], [4.712, -9.678, -14.412], [-0.664, -6.625, -12.507], [2.305, -9.43, -12.422], [-0.1, -2.12, -12.11], [1.646, -4.541, -11.363], [-1.542, -8.083, -10.436], [0.133, -5.348, -10.368], [1.531, -2.848, -10.352], [2.94, -5.278, -10.311], [1.568, -8.144, -10.311], [3.15, -10.713, -10.306], [4.669, -8.033, -10.253], [4.611, -6.215, -9.759], [0.007, -8.971, -9.724], [4.64, -11.664, -9.711], [3.15, -8.945, -9.631], [1.553, -6.424, -9.614], [3.21, -3.503, -9.61], [-0.09, -3.604, -9.554], [4.635, -6.238, -7.841], [-0.014, -8.994, -7.828], [4.684, -11.656, -7.823], [3.119, -3.569, -7.755], [1.55, -6.302, -7.756], [3.113, -8.962, -7.746], [-0.007, -3.598, -7.722], [6.206, -5.384, -7.206], [3.1, -5.374, -7.167], [4.646, -8.036, -7.168], [1.543, -8.099, -7.161], [3.131, -10.753, -7.159], [1.555, -2.69, -7.153], [0.004, -5.398, -7.144], [3.116, -10.763, -5.277], [1.545, -8.079, -5.278], [-0.001, -5.385, -5.269], [4.658, -8.056, -5.282], [3.104, -5.38, -5.282], [1.554, -2.689, -5.274], [-0.001, -0.002, -5.307], [3.109, -3.586, -4.673], [-0.006, -8.967, -4.671], [4.66, -11.663, -4.67], [3.108, -8.965, -4.676], [1.554, -6.282, -4.672], [-0.004, -3.585, -4.674], [4.659, -6.27, -4.673], [3.106, -3.586, -2.781], [0.0, -8.966, -2.781], [4.659, -11.656, -2.781], [3.106, -8.966, -2.781], [1.553, -6.276, -2.781], [0.0, -3.586, -2.781], [4.659, -6.276, -2.781], [3.106, -10.759, -2.193], [1.553, -8.069, -2.193], [0.0, -5.38, -2.193], [4.659, -8.069, -2.193], [3.106, -5.38, -2.193], [1.553, -2.69, -2.193], [0.0, 0.0, -2.193], [3.106, -10.759, -0.294], [1.553, -8.069, -0.294], [0.0, -5.38, -0.294], [4.659, -8.069, -0.294], [3.106, -5.38, -0.294], [1.553, -2.69, -0.294], [0.0, 0.0, -0.294], [3.106, -3.586, 0.294], [0.0, -8.966, 0.294], [4.659, -11.656, 0.294], [3.106, -8.966, 0.294], [1.553, -6.276, 0.294], [0.0, -3.586, 0.294], [4.659, -6.276, 0.294], [3.106, -3.586, 2.193], [0.0, -8.966, 2.193], [4.659, -11.656, 2.193], [3.106, -8.966, 2.193], [1.553, -6.276, 2.193], [0.0, -3.586, 2.193], [4.659, -6.276, 2.193], [3.106, -10.759, 2.781], [1.553, -8.069, 2.781], [0.0, -5.38, 2.781], [4.659, -8.069, 2.781], [3.106, -5.38, 2.781], [1.553, -2.69, 2.781], [0.0, 0.0, 2.781], [3.095, -10.751, 4.685], [1.547, -8.08, 4.689], [-0.004, -5.377, 4.677], [4.664, -8.081, 4.677], [3.105, -5.386, 4.732], [1.555, -2.679, 4.704], [0.013, 0.006, 4.679], [3.107, -3.568, 5.262], [-0.005, -8.955, 5.308], [4.647, -11.646, 5.253], [3.106, -8.958, 5.275], [1.522, -6.298, 5.236], [0.005, -3.589, 5.262], [4.697, -6.295, 5.227], [4.636, -11.616, 7.135], [4.703, -6.308, 7.127], [0.023, -3.592, 7.168], [3.109, -8.938, 7.184], [1.517, -6.297, 7.161], [3.109, -3.609, 7.222], [-0.018, -8.943, 7.247], [3.119, -5.457, 7.455], [-0.022, -5.387, 7.724], [4.696, -8.077, 7.755], [3.104, -10.721, 7.772], [4.609, -13.385, 7.812], [1.551, -8.059, 7.812], [1.544, -2.682, 7.776], [4.271, -13.013, 9.592], [-0.176, -5.316, 9.625], [1.54, -2.771, 9.686], [2.98, -10.621, 9.71], [4.861, -8.091, 9.699], [1.716, -8.144, 9.734], [3.302, -7.393, 10.142], [0.051, -3.701, 10.193], [4.51, -11.46, 10.222], [1.55, -9.769, 10.39], [3.306, -4.496, 10.509], [0.144, -1.101, 11.177], [0.753, -6.705, 11.898], [3.704, -6.698, 12.478], [0.688, -3.728, 12.534], [3.688, -9.757, 12.527], [1.206, -9.258, 14.3], [4.519, -12.112, 14.28], [2.945, -4.335, 14.385], [-0.275, -1.723, 14.583], [2.781, -7.482, 14.472], [-0.189, -4.871, 14.414], [0.558, -10.209, 16.433], [3.644, -12.878, 16.426], [3.653, -9.745, 16.468], [0.549, -7.054, 16.537], [0.547, -3.976, 16.496], [3.613, -6.619, 16.519], [1.335, -9.305, 18.502], [4.438, -11.965, 18.465], [2.825, -4.411, 18.463], [-0.27, -1.734, 18.47], [0.526, -3.994, 20.476], [3.548, -6.671, 20.375], [0.531, -7.059, 20.515], [3.676, -9.751, 20.51], [0.535, -10.266, 20.52], [3.597, -12.859, 20.474]]}, "structure_relaxed_in_r2scan": {"lattice_angstrom": [[-1.553, -8.069, 0.0], [6.212, -5.38, 0.0], [1.144, -0.454, 36.221]], "species": ["Yb", "Yb", "Si", "Si", "Si", "Si", "Yb", "Yb", "Yb", "Si", "N", "N", "N", "N", "N", "N", "N", "Al", "Al", "Al", "Al", "Al", "Al", "Al", "N", "N", "N", "N", "N", "N", "N", "Al", "Al", "Al", "Al", "Al", "Al", "Al", "N", "N", "N", "N", "N", "N", "N", "Al", "Al", "Al", "Al", "Al", "Al", "Al", "N", "N", "N", "N", "N", "N", "N", "Al", "Al", "Al", "Al", "Al", "Al", "Al", "N", "N", "N", "N", "N", "N", "N", "Al", "Al", "Al", "Al", "Al", "Al", "Al", "N", "N", "N", "N", "N", "N", "N", "Al", "Al", "Al", "Al", "Al", "Al", "Al", "N", "N", "N", "N", "N", "N", "N", "Al", "Al", "Al", "Al", "Al", "Al", "Al", "N", "N", "N", "N", "N", "N", "N", "Al", "Al", "Al", "Al", "Al", "Al", "Al", "N", "N", "N", "N", "N", "N", "Si", "Si", "Si", "Si", "Yb", "Yb", "Yb", "Si", "Si", "Yb", "Si", "Si", "Yb", "Yb", "Si", "Si", "Si", "Si", "Yb", "Yb", "Si", "Si", "Si", "Si", "Yb", "Yb", "Si", "Si", "Yb", "Yb", "Si", "Si"], "cartesian_positions_angstrom": [[4.541, -6.686, -14.675], [1.585, -4.09, -14.423], [1.61, -7.125, -14.243], [3.122, -11.618, -14.183], [-0.028, -8.98, -14.179], [4.739, -9.675, -14.166], [-0.665, -6.641, -12.462], [2.324, -9.411, -12.342], [-0.07, -2.168, -12.039], [1.624, -4.571, -11.404], [-1.538, -8.074, -10.39], [0.134, -5.36, -10.337], [1.512, -2.841, -10.314], [2.927, -5.276, -10.296], [1.579, -8.157, -10.249], [3.139, -10.702, -10.244], [4.682, -8.026, -10.221], [4.607, -6.203, -9.772], [0.004, -8.977, -9.724], [4.639, -11.658, -9.713], [3.158, -8.942, -9.607], [1.555, -6.424, -9.612], [3.186, -3.505, -9.618], [-0.079, -3.612, -9.546], [4.631, -6.235, -7.827], [-0.018, -8.994, -7.801], [4.684, -11.654, -7.804], [3.113, -3.569, -7.742], [1.548, -6.3, -7.737], [3.118, -8.957, -7.714], [-0.009, -3.598, -7.702], [6.203, -5.382, -7.212], [3.097, -5.371, -7.17], [4.648, -8.029, -7.169], [1.54, -8.098, -7.165], [3.13, -10.754, -7.169], [1.554, -2.69, -7.154], [0.003, -5.399, -7.144], [3.116, -10.763, -5.271], [1.543, -8.078, -5.269], [-0.002, -5.385, -5.26], [4.659, -8.052, -5.271], [3.103, -5.378, -5.274], [1.554, -2.689, -5.265], [-0.003, -0.001, -5.299], [3.109, -3.585, -4.678], [-0.008, -8.966, -4.676], [4.659, -11.663, -4.674], [3.108, -8.965, -4.683], [1.553, -6.282, -4.676], [-0.004, -3.584, -4.678], [4.658, -6.268, -4.676], [3.106, -3.586, -2.781], [0.0, -8.966, -2.781], [4.659, -11.656, -2.781], [3.106, -8.966, -2.781], [1.553, -6.276, -2.781], [0.0, -3.586, -2.781], [4.659, -6.276, -2.781], [3.106, -10.759, -2.193], [1.553, -8.069, -2.193], [0.0, -5.38, -2.193], [4.659, -8.069, -2.193], [3.106, -5.38, -2.193], [1.553, -2.69, -2.193], [0.0, 0.0, -2.193], [3.106, -10.759, -0.294], [1.553, -8.069, -0.294], [0.0, -5.38, -0.294], [4.659, -8.069, -0.294], [3.106, -5.38, -0.294], [1.553, -2.69, -0.294], [0.0, 0.0, -0.294], [3.106, -3.586, 0.294], [0.0, -8.966, 0.294], [4.659, -11.656, 0.294], [3.106, -8.966, 0.294], [1.553, -6.276, 0.294], [0.0, -3.586, 0.294], [4.659, -6.276, 0.294], [3.106, -3.586, 2.193], [0.0, -8.966, 2.193], [4.659, -11.656, 2.193], [3.106, -8.966, 2.193], [1.553, -6.276, 2.193], [0.0, -3.586, 2.193], [4.659, -6.276, 2.193], [3.106, -10.759, 2.781], [1.553, -8.069, 2.781], [0.0, -5.38, 2.781], [4.659, -8.069, 2.781], [3.106, -5.38, 2.781], [1.553, -2.69, 2.781], [0.0, 0.0, 2.781], [3.105, -10.756, 4.683], [1.561, -8.069, 4.685], [0.007, -5.372, 4.673], [4.672, -8.068, 4.674], [3.118, -5.379, 4.686], [1.575, -2.678, 4.695], [0.019, 0.01, 4.673], [3.12, -3.591, 5.296], [0.005, -8.95, 5.308], [4.661, -11.646, 5.273], [3.119, -8.962, 5.278], [1.556, -6.275, 5.258], [0.02, -3.578, 5.263], [4.688, -6.271, 5.259], [4.656, -11.616, 7.156], [4.718, -6.277, 7.144], [0.05, -3.572, 7.154], [3.136, -8.947, 7.177], [1.548, -6.273, 7.155], [3.13, -3.622, 7.238], [0.006, -8.934, 7.231], [3.141, -5.481, 7.722], [0.006, -5.366, 7.733], [4.724, -8.059, 7.745], [3.114, -10.73, 7.8], [4.646, -13.384, 7.865], [1.575, -8.042, 7.782], [1.578, -2.671, 7.779], [4.442, -13.002, 9.682], [-0.171, -5.203, 9.599], [1.595, -2.686, 9.696], [2.971, -10.652, 9.755], [4.875, -7.986, 9.664], [1.776, -8.085, 9.666], [3.313, -7.221, 10.058], [0.043, -3.585, 10.205], [4.562, -11.394, 10.234], [1.518, -9.694, 10.328], [3.248, -4.379, 10.686], [0.102, -0.994, 11.31], [0.731, -6.665, 11.825], [3.604, -6.66, 12.389], [0.581, -3.732, 12.487], [3.579, -9.694, 12.358], [0.999, -9.438, 13.882], [4.216, -12.182, 13.866], [2.674, -4.507, 14.319], [-0.525, -1.873, 14.46], [2.599, -7.616, 14.272], [-0.434, -4.942, 14.224], [0.357, -10.282, 16.077], [3.478, -12.965, 16.068], [3.413, -9.883, 16.046], [0.312, -7.184, 16.044], [0.312, -4.096, 16.35], [3.396, -6.744, 16.354], [1.263, -9.253, 18.027], [4.377, -11.916, 18.01], [2.772, -4.355, 18.039], [-0.327, -1.658, 18.046], [0.338, -4.073, 19.832], [3.392, -6.733, 19.783], [0.359, -7.136, 20.029], [3.472, -9.843, 20.02], [0.365, -10.31, 19.972], [3.464, -12.93, 19.95]]}}, {"contact_face": "(0001)", "contact_strains_percent": [-6.7, -6.7], "area_angstrom2": 33.4, "formula": "Al36N40Si13Yb9", "electron_barrier_eV": 1.92, "hole_barrier_eV": 3.69, "interface_energy_J_per_m2": 1.01, "rough_electron_barrier_at_the_opposite_face_eV": 2.51, "k_mesh": [6, 6, 1], "largest_force_eV_per_angstrom": 0.117, "relaxation_settled": true, "thickest_mixed_layer_angstrom": 0.0, "contact_atoms": 22, "contact_atoms_over_3.6_angstrom_from_the_semiconductors": 13, "structure_from_the_learned_potential": {"lattice_angstrom": [[6.212, 0.0, 0.0], [-3.106, 5.38, 0.0], [-0.085, 2.024, 36.972]], "species": ["Si", "Si", "Si", "Si", "Si", "Yb", "Yb", "Yb", "N", "N", "N", "N", "Al", "Al", "Al", "Al", "N", "N", "N", "N", "Al", "Al", "Al", "Al", "N", "N", "N", "N", "Al", "Al", "Al", "Al", "N", "N", "N", "N", "Al", "Al", "Al", "Al", "N", "N", "N", "N", "Al", "Al", "Al", "Al", "N", "N", "N", "N", "Al", "Al", "Al", "Al", "N", "N", "N", "N", "Al", "Al", "Al", "Al", "N", "N", "N", "N", "Al", "Al", "Al", "Al", "N", "N", "N", "N", "Al", "Al", "Al", "Al", "N", "N", "N", "N", "Si", "Si", "Si", "Yb", "Yb", "Yb", "Si", "Si", "Si", "Si", "Si", "Yb", "Yb", "Yb"], "cartesian_positions_angstrom": [[0.296, 3.016, -14.667], [5.701, 0.816, -14.656], [2.579, 2.622, -14.651], [-2.112, 4.435, -14.66], [3.373, 0.422, -14.654], [4.614, 2.522, -12.489], [1.595, 4.406, -12.32], [1.538, 0.861, -12.187], [3.093, 5.372, -10.392], [0.011, 5.375, -10.392], [1.554, 2.692, -10.39], [-1.554, 2.686, -10.159], [-1.551, 4.472, -9.677], [-0.004, 1.794, -9.669], [3.109, 1.791, -9.666], [1.549, 4.484, -9.606], [-1.552, 4.497, -7.782], [0.014, 1.784, -7.778], [3.092, 1.784, -7.775], [1.552, 4.482, -7.753], [-1.553, 2.689, -7.201], [0.01, 0.003, -7.158], [3.096, 0.004, -7.157], [1.553, 2.678, -7.156], [-0.0, -0.001, -5.274], [-1.553, 2.689, -5.294], [3.105, -0.001, -5.273], [1.552, 2.689, -5.272], [1.552, 4.482, -4.672], [3.108, 1.794, -4.676], [-1.554, 4.478, -4.676], [-0.004, 1.794, -4.676], [1.553, 4.483, -2.781], [3.106, 1.793, -2.781], [-1.553, 4.483, -2.781], [0.0, 1.793, -2.781], [0.0, 0.0, -2.193], [-1.553, 2.69, -2.193], [3.106, 0.0, -2.193], [1.553, 2.69, -2.193], [0.0, 0.0, -0.294], [-1.553, 2.69, -0.294], [3.106, 0.0, -0.294], [1.553, 2.69, -0.294], [1.553, 4.483, 0.294], [3.106, 1.793, 0.294], [-1.553, 4.483, 0.294], [0.0, 1.793, 0.294], [1.553, 4.483, 2.193], [3.106, 1.793, 2.193], [-1.553, 4.483, 2.193], [0.0, 1.793, 2.193], [0.0, 0.0, 2.781], [-1.553, 2.69, 2.781], [3.106, 0.0, 2.781], [1.553, 2.69, 2.781], [0.0, -0.0, 4.689], [-1.553, 2.69, 4.689], [3.106, -0.0, 4.689], [1.553, 2.69, 4.686], [1.553, 4.482, 5.265], [3.105, 1.794, 5.265], [-1.553, 4.483, 5.267], [0.001, 1.794, 5.265], [0.003, 1.795, 7.175], [1.553, 4.481, 7.175], [3.104, 1.795, 7.175], [-1.552, 4.484, 7.181], [6.209, 0.003, 7.742], [3.11, 0.003, 7.741], [4.659, 2.687, 7.742], [1.554, 2.691, 7.755], [6.211, 0.002, 9.661], [3.108, 0.002, 9.661], [4.659, 2.69, 9.662], [1.554, 2.691, 9.68], [-1.552, 4.485, 10.159], [1.553, 4.483, 10.231], [0.002, 1.796, 10.232], [3.104, 1.795, 10.233], [-1.552, 4.485, 12.119], [1.553, 4.624, 12.151], [-0.123, 1.723, 12.152], [3.232, 1.72, 12.154], [6.147, 0.036, 12.775], [3.174, 0.034, 12.78], [4.661, 2.618, 12.777], [1.56, 2.689, 13.754], [-1.59, 4.481, 15.334], [4.693, 0.941, 15.421], [0.957, 1.094, 17.547], [0.2, 5.024, 17.761], [3.25, 2.438, 17.572], [-0.612, 2.831, 17.693], [2.53, 4.648, 17.708], [4.671, 1.062, 20.012], [1.418, 2.936, 19.974], [-1.693, 4.556, 20.026]]}, "structure_relaxed_in_r2scan": {"lattice_angstrom": [[6.212, 0.0, 0.0], [-3.106, 5.38, 0.0], [-0.126, 2.105, 36.164]], "species": ["Si", "Si", "Si", "Si", "Si", "Yb", "Yb", "Yb", "N", "N", "N", "N", "Al", "Al", "Al", "Al", "N", "N", "N", "N", "Al", "Al", "Al", "Al", "N", "N", "N", "N", "Al", "Al", "Al", "Al", "N", "N", "N", "N", "Al", "Al", "Al", "Al", "N", "N", "N", "N", "Al", "Al", "Al", "Al", "N", "N", "N", "N", "Al", "Al", "Al", "Al", "N", "N", "N", "N", "Al", "Al", "Al", "Al", "N", "N", "N", "N", "Al", "Al", "Al", "Al", "N", "N", "N", "N", "Al", "Al", "Al", "Al", "N", "N", "N", "N", "Si", "Si", "Si", "Yb", "Yb", "Yb", "Si", "Si", "Si", "Si", "Si", "Yb", "Yb", "Yb"], "cartesian_positions_angstrom": [[0.301, 3.017, -14.471], [5.789, 0.731, -14.427], [2.634, 2.526, -14.413], [-1.972, 4.32, -14.432], [3.432, 0.276, -14.46], [4.645, 2.335, -12.409], [1.758, 4.305, -12.311], [1.583, 0.832, -12.143], [3.088, 5.393, -10.354], [-0.007, 5.402, -10.343], [1.546, 2.707, -10.336], [-1.562, 2.696, -10.178], [-1.562, 4.478, -9.686], [-0.007, 1.811, -9.666], [3.098, 1.814, -9.655], [1.527, 4.511, -9.615], [-1.561, 4.504, -7.769], [0.004, 1.797, -7.76], [3.088, 1.799, -7.752], [1.544, 4.495, -7.745], [-1.558, 2.7, -7.197], [0.001, 0.012, -7.164], [3.089, 0.014, -7.162], [1.545, 2.694, -7.161], [-0.004, 0.005, -5.267], [-1.556, 2.696, -5.283], [3.101, 0.005, -5.266], [1.549, 2.696, -5.265], [1.549, 4.488, -4.679], [3.105, 1.8, -4.683], [-1.556, 4.485, -4.681], [-0.006, 1.799, -4.682], [1.553, 4.483, -2.781], [3.106, 1.793, -2.781], [-1.553, 4.483, -2.781], [0.0, 1.793, -2.781], [0.0, 0.0, -2.193], [-1.553, 2.69, -2.193], [3.106, 0.0, -2.193], [1.553, 2.69, -2.193], [0.0, 0.0, -0.294], [-1.553, 2.69, -0.294], [3.106, 0.0, -0.294], [1.553, 2.69, -0.294], [1.553, 4.483, 0.294], [3.106, 1.793, 0.294], [-1.553, 4.483, 0.294], [0.0, 1.793, 0.294], [1.553, 4.483, 2.193], [3.106, 1.793, 2.193], [-1.553, 4.483, 2.193], [0.0, 1.793, 2.193], [0.0, 0.0, 2.781], [-1.553, 2.69, 2.781], [3.106, 0.0, 2.781], [1.553, 2.69, 2.781], [-0.002, -0.0, 4.688], [-1.555, 2.689, 4.688], [3.104, -0.0, 4.688], [1.551, 2.69, 4.686], [1.551, 4.481, 5.274], [3.103, 1.794, 5.274], [-1.555, 4.483, 5.274], [-0.001, 1.794, 5.274], [-0.001, 1.794, 7.182], [1.55, 4.48, 7.182], [3.1, 1.794, 7.182], [-1.556, 4.482, 7.182], [6.206, 0.001, 7.762], [3.105, 0.001, 7.761], [4.655, 2.687, 7.762], [1.549, 2.689, 7.779], [6.206, -0.001, 9.668], [3.101, 0.0, 9.666], [4.654, 2.689, 9.668], [1.548, 2.689, 9.697], [-1.557, 4.483, 10.201], [1.546, 4.486, 10.272], [-0.008, 1.791, 10.272], [3.103, 1.791, 10.271], [-1.558, 4.483, 12.144], [1.545, 4.62, 12.173], [-0.125, 1.724, 12.174], [3.219, 1.725, 12.172], [6.153, 0.027, 12.835], [3.159, 0.034, 12.848], [4.653, 2.634, 12.833], [1.56, 2.687, 13.707], [-1.614, 4.463, 15.246], [4.751, 0.968, 15.359], [1.005, 1.07, 17.318], [0.152, 5.132, 17.498], [3.272, 2.394, 17.346], [-0.556, 2.851, 17.361], [2.522, 4.623, 17.379], [4.83, 1.042, 19.567], [1.397, 3.002, 19.572], [-1.724, 4.436, 19.581]]}}], "notes_on_the_results": {"known_limit": "This design's search didn't favour stoichiometric faces.", "notes": ["in cells 1 and 2 the two interfaces together hold much more N than the semiconductor's formula gives, as the search could add and remove atoms; a real contact with less N to draw on could have another barrier", "the search could add or remove atoms at the chemical potentials given, as if from a reservoir, and the interface energy includes what that gained; had the two crystals been their only source, with pure elements left over, the same cells would give 2.86 J/m², or less if those elements reacted in turn", "the learned potential has this contact's own cell up to 6% from r²SCAN's, so its choice of cells is less sure"]}, "run_times": ["structure search with the learned potential PET-MAD, 2 runs (98 to 160 atoms): 524 to 938 s each on 16 vCPUs (AMD EPYC).", "r²SCAN relaxation in our DFT code, 2 runs (98 to 160 atoms): 1,533 to 4,263 s each on 16 vCPUs (AMD EPYC, Intel Xeon).", "r²SCAN single point in our DFT code, 2 runs (98 to 160 atoms): 704 to 939 s each on 16 vCPUs (AMD EPYC).", "r²SCAN relaxation of the bulk contact, strained and unstrained, in our DFT code, 2 runs (8 atoms): 65 to 98 s each on 4 vCPUs (AMD EPYC)."]}